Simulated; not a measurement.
{"formula": "YTa2Ru2", "space_group": "I4/mmm", "property": "optical response and colour of a metal", "method": {"name": "r²SCAN", "program": "dft", "known_error": "In our tests on 21 metals, its reflectance near 633 nm missed the measured one by 4 percentage points in the median, but by 19 to 28 in copper, TiN and AuAl₂, and in an earlier test by 38 in VN."}, "notes": ["The spectrum is that of independent particles, without local fields or spin–orbit coupling. The free electrons' damping isn't calculated, but taken as 0.1 eV. The transitions between bands are smeared by 0.1 eV, and their lifetimes, which would smooth peaks and dips, are left out.", "A reflectance is a flat surface's at normal incidence, and the colour is that of its mirror reflection in daylight. They and ε are means over polarisations. The film is free-standing and has that mean ε, and the sunlight is AM1.5G. The sphere is far smaller than the wavelength, and a value for a range is a mean over photon energy.", "The lowest plasmon is taken as the first energy at which ε₁ rises through zero with an ε₂ under 2, or under 5 if that zero is sharp. The strongest peak of energy loss can lie far higher. Over 8 eV ε₁ often grazes zero, so the plasmon can be many eV wide, and another zero could have counted. Its energy hasn't been tested against measurement."], "values": {"unscreened_plasma_energy_of_free_electrons_eV": 3.58, "least_unscreened_plasma_energy_over_polarisations_eV": 3.47, "polarisation_of_plasmon_and_onset": "none, as they are those of the mean ε", "lowest_plasmon_eV": 15.19, "interband_onset_eV": null, "reflectance_percent": {"450 nm": 47, "550 nm": 48, "633 nm": 47, "650 nm": 48}, "permittivity_at_633_nm": {"ε1": 6.2, "ε2": 18}, "interband_ε2": {"0.5 eV": 73, "0.75 eV": 38, "1 eV": 32, "1.25 eV": 20, "1.5 eV": 18, "2 eV": 18, "3 eV": 18, "5 eV": 12}, "colour_CIELAB": {"L*": 74, "a*": 1, "b*": 0, "C*": 1}, "sunlight_absorbed_by_an_opaque_piece_percent": 47, "daylight_through_a_10_nm_film_percent": 26, "width_of_hyperbolic_range_eV": 0.0, "absorption_of_a_small_sphere_in_water_um2_per_um3": {"400 to 700 nm": 12, "700 to 1350 nm": 6.3}, "mean_interband_ε2_from_800_to_2500_nm": 32}, "structure": {"cell": {"a": 4.336, "c": 10.641}, "sites": [["Y", "2a", 0, 0, 0], ["Ta", "4d", 0, 0.5, 0.25], ["Ru", "4e", 0, 0, 0.3803]], "relaxed_in": "r²SCAN", "starting_structure": "a calculated one from the Open Quantum Materials Database"}, "ground_state": {"method": "r²SCAN", "program": "dft", "energy_above_hull_meV_per_atom": 79, "magnetic_order": "none"}, "notes_on_the_results": {"notes": ["The free electrons' plasma energy is 3.58 eV (3.6 across c and 3.5 along c). The mean ε₁ first rises through zero at 1.35 eV, but with an ε₂ of 18 that is too damped to count as a plasmon. The lowest zero that is sharp, or has little loss, is the plasmon at 15.19 eV.", "The mean ε₂ of the transitions between bands is already over 1 at 0.3 eV, the lowest energy that is looked at, so no onset is given. A clear window, in which it stays under 1 just above the plasmon, is looked for only where the plasmon lies under 5 eV.", "At 633 nm, depending on the polarisation, it reflects 45% across c and 53% along c, a contrast of 8 points.", "The absorption of a small sphere of it in water has no strong, clear peak between 0.5 and 5 eV, but rises to 44 μm² per μm³ by 5 eV. The sphere's plasmon needs ε₁ near −3.5 and a small ε₂.", "From 3.83 eV to 4.23 eV, ε₁ is negative for one polarisation and positive for another, and that is the widest of several such stretches. But to count as hyperbolic it has to be larger in size than ε₂ in both, and no such range is 0.05 eV wide. Within that stretch it comes nearest at 3.99 eV, where ε is 1.2 + 17i across c and −1.3 + 17i along c."]}, "run_times": {"this_property": ["r²SCAN single point with independent-particle optics (5 atoms, 576 k-points, 90 bands, k·p interpolation between the k-points): 97 s on 4 vCPUs (Intel Xeon)."]}}